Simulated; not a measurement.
{"series": "A molecule breaks one of a surface atom's bonds (the etchant: H₂O; the surface: Si₀.₅Ge₀.₅(100), with OH on each dimer's Si and H on its Ge, on alternate sides of the row; the site: 2; the bond: to *GeH (a dimer bond); the atom's end groups: (OH); the atom's bonds to the solid: 3)", "what_changes": "the proton's relay", "about": "These values are gathered from the members' own records, and the series may have further members that aren't given here. A pair of members is compared in the methods that have both. The methods disagree on it if two put it in opposite orders, each by more than any stated margin, and it's otherwise too close to tell if one is within that margin. Signs are counted likewise. A percentage is null where the mean size is within the margin. Agreement between methods doesn't show that they're right.", "quantities": [{"quantity": "the barrier from the lowest earlier minimum on the surface to the saddle, in eV", "methods_and_checks": ["Plane-wave PAW DFT on slabs in VASP 6.6.1, with no zero-point terms. A learned potential proposed the structures, r²SCAN+rVV10 converged them, and any other method is a single point on those. Where 17 saddles from the same search were set against experiments, mostly for small molecules on silicon and metals, r²SCAN+rVV10's energy from the gas was off by 0.38 eV on average (70% of their mean size), and too low in 16. Against seven measured activation energies of eliminations from silanes, halodisilanes and germanes in the gas, r²SCAN+rVV10 with zero-point terms was off by 0.18 eV on average (8%), and missed our mark on the changes between like reactions (0.28 eV off, or about 100% of their mean size). On those molecules ωB97M-V (7%) and CCSD(T) (5%) met our marks. The highest step of one atom's removal didn't predict the measured activation energies of eight whole etches of Si and SiO₂, and missed our mark. Three of those, all by halogens or their atoms, had a stage for which no path to a stable product was found, and the other five were off by 0.8 eV on average (about 80%). These checks, and any counts of repeated searches, are from calculations in our DFT code, another code. The quickest 26 of 28 steps that were searched afresh in both codes had the same sort of outcome, though in one a search found only a part of the path. Their r²SCAN+rVV10 barriers and other energies differed by a mean 0.018 eV (under 2%), and by at most 0.05 eV but for two reaction energies (0.13 and 0.28 eV), whose searches probably found different products. The other 2 weren't compared. RPBE has no dispersion term, so can put a state that dispersion binds, as it does a large adsorbed molecule, far too high. The methods' agreement is therefore also counted without it. A value “on a cluster” is a hybrid's on the slab, corrected to the named method on a cluster that is cut from it, and so isn't independent of that hybrid's."], "members": [{"member": "H₂O", "note": "Its own record lists a doubt.", "r²SCAN+rVV10": 1.11, "HSE06-D3(BJ)": 1.2, "rev-vdW-DF2": 1.04, "RPBE": 1.33, "ωB97M-V on a cluster": 1.18}, {"member": "none", "note": "Its own record lists a doubt.", "r²SCAN+rVV10": 1.36, "HSE06-D3(BJ)": 1.4, "rev-vdW-DF2": 1.32, "RPBE": 1.51, "ωB97M-V on a cluster": 1.4}], "agreement": {"margin": 0.03, "all methods but RPBE and ωB97M-V on a cluster": {"on_each_member's_sign": {"agree": 2, "disagree": 0}, "on_each_pair's_order": {"agree": 1, "disagree": 0}}, "all methods": {"on_each_member's_sign": {"agree": 2, "disagree": 0}, "on_each_pair's_order": {"agree": 1, "disagree": 0}}, "HSE06-D3(BJ) against r²SCAN+rVV10": {"on_each_member's_sign": {"agree": 2, "disagree": 0}, "on_each_pair's_order": {"agree": 1, "disagree": 0}, "mean_difference": 0.065, "mean_absolute_difference_as_percent_of_the_mean_size": 5.3, "mean_absolute_difference_in_changes_between_members_as_percent_of_their_mean_size": 20.0}, "rev-vdW-DF2 against r²SCAN+rVV10": {"on_each_member's_sign": {"agree": 2, "disagree": 0}, "on_each_pair's_order": {"agree": 1, "disagree": 0}, "mean_difference": -0.055, "mean_absolute_difference_as_percent_of_the_mean_size": 4.5, "mean_absolute_difference_in_changes_between_members_as_percent_of_their_mean_size": 12.0}, "RPBE against r²SCAN+rVV10": {"on_each_member's_sign": {"agree": 2, "disagree": 0}, "on_each_pair's_order": {"agree": 1, "disagree": 0}, "mean_difference": 0.185, "mean_absolute_difference_as_percent_of_the_mean_size": 15.0, "mean_absolute_difference_in_changes_between_members_as_percent_of_their_mean_size": 28.0}, "ωB97M-V on a cluster against r²SCAN+rVV10": {"on_each_member's_sign": {"agree": 2, "disagree": 0}, "on_each_pair's_order": {"agree": 1, "disagree": 0}, "mean_difference": 0.055, "mean_absolute_difference_as_percent_of_the_mean_size": 4.5, "mean_absolute_difference_in_changes_between_members_as_percent_of_their_mean_size": 12.0}}}, {"quantity": "the largest rise on the whole way from the reactants to the products, any desorption included, in eV", "methods_and_checks": ["Plane-wave PAW DFT on slabs in VASP 6.6.1, with no zero-point terms. A learned potential proposed the structures, r²SCAN+rVV10 converged them, and any other method is a single point on those. Where 17 saddles from the same search were set against experiments, mostly for small molecules on silicon and metals, r²SCAN+rVV10's energy from the gas was off by 0.38 eV on average (70% of their mean size), and too low in 16. Against seven measured activation energies of eliminations from silanes, halodisilanes and germanes in the gas, r²SCAN+rVV10 with zero-point terms was off by 0.18 eV on average (8%), and missed our mark on the changes between like reactions (0.28 eV off, or about 100% of their mean size). On those molecules ωB97M-V (7%) and CCSD(T) (5%) met our marks. The highest step of one atom's removal didn't predict the measured activation energies of eight whole etches of Si and SiO₂, and missed our mark. Three of those, all by halogens or their atoms, had a stage for which no path to a stable product was found, and the other five were off by 0.8 eV on average (about 80%). These checks, and any counts of repeated searches, are from calculations in our DFT code, another code. The quickest 26 of 28 steps that were searched afresh in both codes had the same sort of outcome, though in one a search found only a part of the path. Their r²SCAN+rVV10 barriers and other energies differed by a mean 0.018 eV (under 2%), and by at most 0.05 eV but for two reaction energies (0.13 and 0.28 eV), whose searches probably found different products. The other 2 weren't compared. RPBE has no dispersion term, so can put a state that dispersion binds, as it does a large adsorbed molecule, far too high. The methods' agreement is therefore also counted without it. A value “on a cluster” is a hybrid's on the slab, corrected to the named method on a cluster that is cut from it, and so isn't independent of that hybrid's."], "members": [{"member": "H₂O", "note": "Its own record lists a doubt.", "r²SCAN+rVV10": 1.11, "HSE06-D3(BJ)": 1.2, "rev-vdW-DF2": 1.04, "RPBE": 1.33, "ωB97M-V on a cluster": 1.18}, {"member": "none", "note": "Its own record lists a doubt.", "r²SCAN+rVV10": 1.36, "HSE06-D3(BJ)": 1.4, "rev-vdW-DF2": 1.32, "RPBE": 1.51, "ωB97M-V on a cluster": 1.4}], "agreement": {"margin": 0.03, "all methods but RPBE and ωB97M-V on a cluster": {"on_each_member's_sign": {"agree": 2, "disagree": 0}, "on_each_pair's_order": {"agree": 1, "disagree": 0}}, "all methods": {"on_each_member's_sign": {"agree": 2, "disagree": 0}, "on_each_pair's_order": {"agree": 1, "disagree": 0}}, "HSE06-D3(BJ) against r²SCAN+rVV10": {"on_each_member's_sign": {"agree": 2, "disagree": 0}, "on_each_pair's_order": {"agree": 1, "disagree": 0}, "mean_difference": 0.065, "mean_absolute_difference_as_percent_of_the_mean_size": 5.3, "mean_absolute_difference_in_changes_between_members_as_percent_of_their_mean_size": 20.0}, "rev-vdW-DF2 against r²SCAN+rVV10": {"on_each_member's_sign": {"agree": 2, "disagree": 0}, "on_each_pair's_order": {"agree": 1, "disagree": 0}, "mean_difference": -0.055, "mean_absolute_difference_as_percent_of_the_mean_size": 4.5, "mean_absolute_difference_in_changes_between_members_as_percent_of_their_mean_size": 12.0}, "RPBE against r²SCAN+rVV10": {"on_each_member's_sign": {"agree": 2, "disagree": 0}, "on_each_pair's_order": {"agree": 1, "disagree": 0}, "mean_difference": 0.185, "mean_absolute_difference_as_percent_of_the_mean_size": 15.0, "mean_absolute_difference_in_changes_between_members_as_percent_of_their_mean_size": 28.0}, "ωB97M-V on a cluster against r²SCAN+rVV10": {"on_each_member's_sign": {"agree": 2, "disagree": 0}, "on_each_pair's_order": {"agree": 1, "disagree": 0}, "mean_difference": 0.055, "mean_absolute_difference_as_percent_of_the_mean_size": 4.5, "mean_absolute_difference_in_changes_between_members_as_percent_of_their_mean_size": 12.0}}}, {"quantity": "the saddle's energy from the gas, in eV", "methods_and_checks": ["Plane-wave PAW DFT on slabs in VASP 6.6.1, with no zero-point terms. A learned potential proposed the structures, r²SCAN+rVV10 converged them, and any other method is a single point on those. Where 17 saddles from the same search were set against experiments, mostly for small molecules on silicon and metals, r²SCAN+rVV10's energy from the gas was off by 0.38 eV on average (70% of their mean size), and too low in 16. Against seven measured activation energies of eliminations from silanes, halodisilanes and germanes in the gas, r²SCAN+rVV10 with zero-point terms was off by 0.18 eV on average (8%), and missed our mark on the changes between like reactions (0.28 eV off, or about 100% of their mean size). On those molecules ωB97M-V (7%) and CCSD(T) (5%) met our marks. The highest step of one atom's removal didn't predict the measured activation energies of eight whole etches of Si and SiO₂, and missed our mark. Three of those, all by halogens or their atoms, had a stage for which no path to a stable product was found, and the other five were off by 0.8 eV on average (about 80%). These checks, and any counts of repeated searches, are from calculations in our DFT code, another code. The quickest 26 of 28 steps that were searched afresh in both codes had the same sort of outcome, though in one a search found only a part of the path. Their r²SCAN+rVV10 barriers and other energies differed by a mean 0.018 eV (under 2%), and by at most 0.05 eV but for two reaction energies (0.13 and 0.28 eV), whose searches probably found different products. The other 2 weren't compared. RPBE has no dispersion term, so can put a state that dispersion binds, as it does a large adsorbed molecule, far too high. The methods' agreement is therefore also counted without it. A value “on a cluster” is a hybrid's on the slab, corrected to the named method on a cluster that is cut from it, and so isn't independent of that hybrid's."], "members": [{"member": "H₂O", "note": "Its own record lists a doubt.", "r²SCAN+rVV10": -0.26, "HSE06-D3(BJ)": -0.08, "rev-vdW-DF2": -0.23, "RPBE": 0.84, "ωB97M-V on a cluster": -0.08}, {"member": "none", "note": "Its own record lists a doubt.", "r²SCAN+rVV10": 0.68, "HSE06-D3(BJ)": 0.78, "rev-vdW-DF2": 0.68, "RPBE": 1.26, "ωB97M-V on a cluster": 0.78}], "agreement": {"margin": 0.03, "all methods but RPBE and ωB97M-V on a cluster": {"on_each_member's_sign": {"agree": 2, "disagree": 0}, "on_each_pair's_order": {"agree": 1, "disagree": 0}}, "all methods": {"on_each_member's_sign": {"agree": 1, "disagree": 1}, "on_each_pair's_order": {"agree": 1, "disagree": 0}}, "HSE06-D3(BJ) against r²SCAN+rVV10": {"on_each_member's_sign": {"agree": 2, "disagree": 0}, "on_each_pair's_order": {"agree": 1, "disagree": 0}, "mean_difference": 0.14, "mean_absolute_difference_as_percent_of_the_mean_size": 29.8, "mean_absolute_difference_in_changes_between_members_as_percent_of_their_mean_size": 8.5}, "rev-vdW-DF2 against r²SCAN+rVV10": {"on_each_member's_sign": {"agree": 2, "disagree": 0}, "on_each_pair's_order": {"agree": 1, "disagree": 0}, "mean_difference": 0.015, "mean_absolute_difference_as_percent_of_the_mean_size": 3.2, "mean_absolute_difference_in_changes_between_members_as_percent_of_their_mean_size": 3.2}, "RPBE against r²SCAN+rVV10": {"on_each_member's_sign": {"agree": 1, "disagree": 1}, "on_each_pair's_order": {"agree": 1, "disagree": 0}, "mean_difference": 0.84, "mean_absolute_difference_as_percent_of_the_mean_size": 178.7, "mean_absolute_difference_in_changes_between_members_as_percent_of_their_mean_size": 55.3}, "ωB97M-V on a cluster against r²SCAN+rVV10": {"on_each_member's_sign": {"agree": 2, "disagree": 0}, "on_each_pair's_order": {"agree": 1, "disagree": 0}, "mean_difference": 0.14, "mean_absolute_difference_as_percent_of_the_mean_size": 29.8, "mean_absolute_difference_in_changes_between_members_as_percent_of_their_mean_size": 8.5}}}, {"quantity": "the adsorption energy, in eV", "methods_and_checks": ["Plane-wave PAW DFT on slabs in VASP 6.6.1, with no zero-point terms. A learned potential proposed the structures, r²SCAN+rVV10 converged them, and any other method is a single point on those. Where 17 saddles from the same search were set against experiments, mostly for small molecules on silicon and metals, r²SCAN+rVV10's energy from the gas was off by 0.38 eV on average (70% of their mean size), and too low in 16. Against seven measured activation energies of eliminations from silanes, halodisilanes and germanes in the gas, r²SCAN+rVV10 with zero-point terms was off by 0.18 eV on average (8%), and missed our mark on the changes between like reactions (0.28 eV off, or about 100% of their mean size). On those molecules ωB97M-V (7%) and CCSD(T) (5%) met our marks. The highest step of one atom's removal didn't predict the measured activation energies of eight whole etches of Si and SiO₂, and missed our mark. Three of those, all by halogens or their atoms, had a stage for which no path to a stable product was found, and the other five were off by 0.8 eV on average (about 80%). These checks, and any counts of repeated searches, are from calculations in our DFT code, another code. The quickest 26 of 28 steps that were searched afresh in both codes had the same sort of outcome, though in one a search found only a part of the path. Their r²SCAN+rVV10 barriers and other energies differed by a mean 0.018 eV (under 2%), and by at most 0.05 eV but for two reaction energies (0.13 and 0.28 eV), whose searches probably found different products. The other 2 weren't compared. RPBE has no dispersion term, so can put a state that dispersion binds, as it does a large adsorbed molecule, far too high. The methods' agreement is therefore also counted without it. A value “on a cluster” is a hybrid's on the slab, corrected to the named method on a cluster that is cut from it, and so isn't independent of that hybrid's."], "members": [{"member": "H₂O", "note": "Its own record lists a doubt.", "r²SCAN+rVV10": -1.36, "HSE06-D3(BJ)": -1.28, "rev-vdW-DF2": -1.28, "RPBE": -0.5, "ωB97M-V on a cluster": -1.26}, {"member": "none", "note": "Its own record lists a doubt.", "r²SCAN+rVV10": -0.67, "HSE06-D3(BJ)": -0.62, "rev-vdW-DF2": -0.63, "RPBE": -0.25, "ωB97M-V on a cluster": -0.62}], "agreement": {"margin": 0.03, "all methods but RPBE and ωB97M-V on a cluster": {"on_each_member's_sign": {"agree": 2, "disagree": 0}, "on_each_pair's_order": {"agree": 1, "disagree": 0}}, "all methods": {"on_each_member's_sign": {"agree": 2, "disagree": 0}, "on_each_pair's_order": {"agree": 1, "disagree": 0}}, "HSE06-D3(BJ) against r²SCAN+rVV10": {"on_each_member's_sign": {"agree": 2, "disagree": 0}, "on_each_pair's_order": {"agree": 1, "disagree": 0}, "mean_difference": 0.065, "mean_absolute_difference_as_percent_of_the_mean_size": 6.4, "mean_absolute_difference_in_changes_between_members_as_percent_of_their_mean_size": 4.3}, "rev-vdW-DF2 against r²SCAN+rVV10": {"on_each_member's_sign": {"agree": 2, "disagree": 0}, "on_each_pair's_order": {"agree": 1, "disagree": 0}, "mean_difference": 0.06, "mean_absolute_difference_as_percent_of_the_mean_size": 5.9, "mean_absolute_difference_in_changes_between_members_as_percent_of_their_mean_size": 5.8}, "RPBE against r²SCAN+rVV10": {"on_each_member's_sign": {"agree": 2, "disagree": 0}, "on_each_pair's_order": {"agree": 1, "disagree": 0}, "mean_difference": 0.64, "mean_absolute_difference_as_percent_of_the_mean_size": 63.1, "mean_absolute_difference_in_changes_between_members_as_percent_of_their_mean_size": 63.8}, "ωB97M-V on a cluster against r²SCAN+rVV10": {"on_each_member's_sign": {"agree": 2, "disagree": 0}, "on_each_pair's_order": {"agree": 1, "disagree": 0}, "mean_difference": 0.075, "mean_absolute_difference_as_percent_of_the_mean_size": 7.4, "mean_absolute_difference_in_changes_between_members_as_percent_of_their_mean_size": 7.2}}}, {"quantity": "the reaction energy, in eV", "methods_and_checks": ["Plane-wave PAW DFT on slabs in VASP 6.6.1, with no zero-point terms. A learned potential proposed the structures, r²SCAN+rVV10 converged them, and any other method is a single point on those. Where 17 saddles from the same search were set against experiments, mostly for small molecules on silicon and metals, r²SCAN+rVV10's energy from the gas was off by 0.38 eV on average (70% of their mean size), and too low in 16. Against seven measured activation energies of eliminations from silanes, halodisilanes and germanes in the gas, r²SCAN+rVV10 with zero-point terms was off by 0.18 eV on average (8%), and missed our mark on the changes between like reactions (0.28 eV off, or about 100% of their mean size). On those molecules ωB97M-V (7%) and CCSD(T) (5%) met our marks. The highest step of one atom's removal didn't predict the measured activation energies of eight whole etches of Si and SiO₂, and missed our mark. Three of those, all by halogens or their atoms, had a stage for which no path to a stable product was found, and the other five were off by 0.8 eV on average (about 80%). These checks, and any counts of repeated searches, are from calculations in our DFT code, another code. The quickest 26 of 28 steps that were searched afresh in both codes had the same sort of outcome, though in one a search found only a part of the path. Their r²SCAN+rVV10 barriers and other energies differed by a mean 0.018 eV (under 2%), and by at most 0.05 eV but for two reaction energies (0.13 and 0.28 eV), whose searches probably found different products. The other 2 weren't compared. RPBE has no dispersion term, so can put a state that dispersion binds, as it does a large adsorbed molecule, far too high. The methods' agreement is therefore also counted without it. A value “on a cluster” is a hybrid's on the slab, corrected to the named method on a cluster that is cut from it, and so isn't independent of that hybrid's. A relay comes back unchanged, so it can't change this energy. Any differences here only show which forms of the surface and the product each case's search found."], "members": [{"member": "H₂O", "note": "Its own record lists a doubt.", "r²SCAN+rVV10": -1.1, "HSE06-D3(BJ)": -0.94, "rev-vdW-DF2": -0.95, "RPBE": -0.4, "ωB97M-V on a cluster": -1.08}, {"member": "none", "note": "Its own record lists a doubt. It's to the lowest product found. The path's own is -1.05 eV in r²SCAN+rVV10.", "r²SCAN+rVV10": -1.1, "HSE06-D3(BJ)": -0.96, "rev-vdW-DF2": -0.95, "RPBE": -0.39}], "agreement": {"margin": 0.03, "all methods but RPBE and ωB97M-V on a cluster": {"on_each_member's_sign": {"agree": 2, "disagree": 0}, "on_each_pair's_order": {"agree": 0, "disagree": 0, "too_close_to_tell": 1}}, "all methods": {"on_each_member's_sign": {"agree": 2, "disagree": 0}, "on_each_pair's_order": {"agree": 0, "disagree": 0, "too_close_to_tell": 1}}, "HSE06-D3(BJ) against r²SCAN+rVV10": {"on_each_member's_sign": {"agree": 2, "disagree": 0}, "on_each_pair's_order": {"agree": 0, "disagree": 0, "too_close_to_tell": 1}, "mean_difference": 0.15, "mean_absolute_difference_as_percent_of_the_mean_size": 13.6, "mean_absolute_difference_in_changes_between_members_as_percent_of_their_mean_size": null}, "rev-vdW-DF2 against r²SCAN+rVV10": {"on_each_member's_sign": {"agree": 2, "disagree": 0}, "on_each_pair's_order": {"agree": 0, "disagree": 0, "too_close_to_tell": 1}, "mean_difference": 0.15, "mean_absolute_difference_as_percent_of_the_mean_size": 13.6, "mean_absolute_difference_in_changes_between_members_as_percent_of_their_mean_size": null}, "RPBE against r²SCAN+rVV10": {"on_each_member's_sign": {"agree": 2, "disagree": 0}, "on_each_pair's_order": {"agree": 0, "disagree": 0, "too_close_to_tell": 1}, "mean_difference": 0.705, "mean_absolute_difference_as_percent_of_the_mean_size": 64.1, "mean_absolute_difference_in_changes_between_members_as_percent_of_their_mean_size": null}}}]}